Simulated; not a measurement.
{"formula": "CaNi2Sb", "space_group": "R-3m", "property": "relaxed structure and formation energy", "method": {"name": "r²SCAN", "program": "dft", "known_error": "On compounds other than oxides and halides in our tests, it missed measured formation enthalpies by 0.06 eV per atom and volumes by 1.6% on average. Its competing phases and elements may have used any of our builds. Put on one zero, their energies agreed within 0.13 meV per atom in nine of ten, but about one magnetic run in fifty ended in another state."}, "notes": ["A learned potential took the relaxation's first steps, and DFT finished it. No distortion of lower symmetry was looked for, except any that an order of spins or orbitals brings, so the crystal may be unstable against one.", "The values with spin–orbit coupling rest on a further run, with no atom moved. All the others leave it out.", "The hull is built from a list of measured and predicted phases of these elements, in the same method. Most of those were relaxed by a learned potential and then loosely by DFT, which in a few left the potential's cell as it was.", "In our tests the cohesive energies of 22 transition metals missed by 0.4 eV per atom on average, and a compound carries its elements' errors in proportion.", "The states at the Fermi level are averaged over about 0.1 eV.", "The formation energy is relative to fcc Ca, ferromagnetic fcc Ni and rhombohedral Sb.", "Our list of phases has no other structure of this formula, so none was compared."], "values": {"formation_energy_eV_per_atom": -0.423, "energy_above_hull_meV_per_atom": 137, "cohesive_energy_eV_per_atom": 3.91, "band_gap_eV": 0.0, "states_at_fermi_level_per_eV_per_atom": 0.56, "unenhanced_sommerfeld_coefficient_mJ_per_K2_per_mol_of_atoms": 1.33, "density_g_per_cm3": 5.96, "volume_Å3_per_atom": 19.46, "magnetic_order": "none", "formation_energy_with_spin_orbit_eV_per_atom": -0.42, "band_gap_with_spin_orbit_eV": 0.0, "states_at_fermi_level_with_spin_orbit_per_eV_per_atom": 0.57, "dimensions_of_bonding": 3, "is_polar": false, "nearest_neighbours_Å": {"Ni–Sb": 2.5, "Ca–Ni": 2.81}, "neighbours": {"Ca": "8 Ni (2 at 2.81 and 6 at 3.23 Å, the nearest two 180° apart) and 6 Sb at 3.48 Å", "Ni": "3 Sb at 2.50 Å, 3 Ni at 2.58 Å and 4 Ca (1 at 2.81 and 3 at 3.23 Å)", "Sb": "6 Ni at 2.50 Å and 6 Ca at 3.48 Å [distorted icosahedron]"}, "lowest_mixture_of_other_formulas": [{"formula": "Ca4Sb3", "space_group": "Pbam", "share_of_atoms": 0.438, "formation_energy_eV_per_atom": -1.208, "structure_is_by_analogy": true}, {"formula": "Ni", "share_of_atoms": 0.438}, {"formula": "NiSb", "space_group": "P6_3/mmc", "share_of_atoms": 0.125, "formation_energy_eV_per_atom": -0.255, "structure_is_from": "the Materials Project"}], "energy_above_that_mixture_meV_per_atom": 137}, "structure": {"cell": {"a": 4.288, "c": 14.661}, "sites": [["Ca", "3a", 0, 0, 0], ["Ni", "6c", 0, 0, 0.1915], ["Sb", "3b", 0, 0, 0.5]], "relaxed_in": "r²SCAN", "before_relaxation": {"source": "a calculated one from the Alexandria database", "space_group": "R-3m", "cell": {"a": 4.325, "c": 14.717}, "sites": [["Ca", "3a", 0, 0, 0], ["Ni", "6c", 0, 0, 0.1927], ["Sb", "3b", 0, 0, 0.5]]}}, "notes_on_the_results": {"notes": ["No lower state came from starting with parallel or opposed spins."]}, "run_times": {"relaxation_and_ground_state": ["The learned potential PET-OMat, first guess at the structure, which DFT may not use (4 atoms): 8 s on 4 vCPUs (AMD EPYC).", "r²SCAN single point, 9 runs: from 6 s (4 atoms, 8×8×8 k-mesh, light settings) to 15 s (8 atoms, 256 k-points, spin-polarised, light settings) on 4 vCPUs (Intel Xeon), summing to 1.7 min.", "r²SCAN single point, 2 runs (8 atoms, 256 k-points, spin-polarised, light settings): 7 to 12 s each on 16 vCPUs (Intel Xeon).", "r²SCAN relaxation (4 atoms, 675 k-points, 5 steps): 16 s on 4 vCPUs (Intel Xeon).", "r²SCAN relaxation (4 atoms, 3,125 k-points, 4 steps): 11 s on 16 vCPUs (Intel Xeon).", "r²SCAN single point with band energies (4 atoms, 675 k-points, bands at 292 k-points): 18 s on 4 vCPUs (Intel Xeon).", "r²SCAN single point with density of states (4 atoms, 1,960 k-points): 20 s on 4 vCPUs (Intel Xeon).", "r²SCAN+SOC single point with density of states (4 atoms, 1,960 k-points): 45 s on 16 vCPUs (Intel Xeon).", "Together these used 31 vCPU-minutes."]}}